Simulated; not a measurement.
{"formula": "CsTlF3", "space_group": "Fm-3m", "property": "band gap under pressure", "method": {"name": "r²SCAN, from cells of slightly less and more volume with the shape and atoms relaxed, at 0 K", "program": "dft", "known_error": "In our tests of r²SCAN on nine mostly stiff crystals without moments, the gap's dE/d ln V was on average 1.0 eV from the measured one and its dE/dP 7 meV per GPa, though a soft crystal's error per GPa can be many times that."}, "notes": ["The slopes leave out spin–orbit coupling, which can change them.", "The remaining notes are on the crystal's structure and ground state.", "The gap of a halide in r²SCAN is typically 25 to 35% too narrow, by our tests."], "values": {"gap_slope_with_pressure_meV_per_GPa": -132, "gap_slope_with_log_volume_eV": 4.8, "least_direct_gap_slope_with_log_volume_eV": 4.54, "hydrostatic_bulk_modulus_GPa": 36.2}, "structure": {"cell": {"a": 9.574}, "sites": [["Cs", "8c", 0.25, 0.25, 0.25], ["Tl", "4a", 0, 0, 0], ["Tl", "4b", 0.5, 0.5, 0.5], ["F", "24e", 0.2269, 0, 0]], "relaxed_in": "r²SCAN", "starting_structure": "a calculated one from the Materials Project"}, "ground_state": {"method": "r²SCAN", "program": "dft", "energy_above_hull_meV_per_atom": 0, "band_gap_eV": 2.59, "band_gap_with_spin_orbit_eV": 2.55, "magnetic_order": "none"}, "notes_on_the_results": {"notes": ["With 2% less and more volume (steps of 0.02 in ln V), and the shape and atoms relaxed, the pressure changes by +0.77 and −0.68 GPa, which is a bulk modulus of 36.2 GPa.", "The r²SCAN gap changes by −97 meV when squeezed and by +95 meV when stretched, so dE/d ln V is 4.80 eV and dE/dP is −132.5 meV per GPa.", "The least direct gap changes by −92 meV when squeezed and by +90 meV when stretched, so its dE/d ln V is 4.54 eV and its dE/dP is −125.4 meV per GPa."]}, "run_times": {"this_property": ["r²SCAN relaxation in a fixed cell, 3 runs (10 atoms, 6×6×6 k-mesh): from 9 s (1 step) to 17 s (4 steps) on 4 vCPUs (AMD EPYC), summing to 41 s.", "r²SCAN single point with band energies, 3 runs (10 atoms, 4×4×4 k-mesh, bands at 22 k-points): 7 to 9 s each on 4 vCPUs (AMD EPYC), summing to 25 s.", "Together these used 4.4 vCPU-minutes."]}}